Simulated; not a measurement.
{"subject": "Diffusion of one Ir adatom on bare NiSi(010), in the setting Pnma, whose b is the shortest axis", "series": ["Adatoms on bare NiSi(010), in the setting Pnma, whose b is the shortest axis, in which the adatom changes", "Ir adatoms on bare faces of compounds and semiconductors, in which the substrate changes"], "substrate": "The cell has Ni₄₀Si₄₀ and one adatom, in 10.18 × 11.09 Å at 90°, and is 22.1 Å high. The slab was cut from the bulk crystal, with 5 atomic layers. The lowest 2 are held at the bulk's places. Its lattice constants are r²SCAN+rVV10's. This five-layer slab takes a (1×2) distortion of up to 0.5 Å, which is calculated and not a measured one, and an adsorbate can change it. So a structure in which the slab's atoms have moved far can count some of that gain as binding. The clean slab was relaxed in each semilocal method, also from one random shake, which found nothing lower by over 0.02 eV.", "method": {"r²SCAN+rVV10": "Plane-wave PAW in the DFT code, with a cutoff of 570 eV (the middle of a smooth one), 3 × 3 k-points centred on Γ, Gaussian smearing of 0.15 eV extrapolated to zero, and a dipole correction. Spin is collinear, with a free moment. Each site and saddle is converged to 0.03 eV/Å on DFT's own forces, and each saddle's DFT curvature along its path is negative or nearly zero, unless a doubt says otherwise. Forces had an SCF tolerance of 1e-6 eV an atom, which is looser than the default. Each energy had the default, and the program's search for lower electronic states.", "rev-vdW-DF2": "Converged in the same way in the same cell, with a cutoff of 420 eV. Its points began at r²SCAN+rVV10's, and it had no search of its own for other sites or paths.", "RPBE": "Converged in the same way in the same cell, with a cutoff of 420 eV. Its points began at r²SCAN+rVV10's, and it had no search of its own for other sites or paths.", "search": "The learned potential PET-OMat-S v1.0.0 and then PET-MAD-S v1.6.0, corrected to this case's 67 r²SCAN+rVV10 points, proposed the structures. From 25 unlike places it found 4 sites and traced 12 paths between sites. Exchange with the surface's atoms isn't covered. Every energy here is DFT's, but which sites a saddle joins, and the stability of each point in other directions, rest on that corrected potential.", "left_out": "The energies have no zero-point or thermal part, and no spin–orbit coupling. The cell is neutral, and the surface has no defects but those named."}, "known_errors": ["Against 87 measured barriers on flat faces, mostly of metals, r²SCAN+rVV10's median error is 26% (0.08 eV), more often too high than too low, which misses our mark of 20%. Between cases that share an adatom or a substrate and differ by over 0.1 eV, it has the right order in 169 of 186 pairs, with a mean error of 47% of the mean difference. The measurements have errors too, and those of different laboratories sometimes differ severalfold. Only 9 of them aren't on metals (Ge(001), Si(001), TiO2(110), graphene), and there the median error is 31% (0.09 eV), or 26% in PBEsol.", "Against 26 measured adsorption energies of metal atoms, nearly all on metals, r²SCAN+rVV10's median error is 26% (0.53 eV; always guessing the measured median gives 15%), and it binds too strongly in 21. That misses our mark of 10%.", "A harder search from other starts, begun on another potential, was made for 19 random cases of this sort (4 slower ones, on the less symmetric faces above all, had not ended, and may do worse). It changed 1 of 18 barriers by over 0.03 eV (+0.12 eV), and 3 more had a value in only one of the searches. Rearranged structures are only met by chance, and it met one over 0.1 eV below the usual search's lowest in 4 of those cases. In one its lowest site was 0.1 eV (3%) lower.", "Thicker or wider slabs of this sort weren't tried with an adatom."], "meanings": "An adsorption energy is from the clean slab and the free atom, and is negative where the atom binds. A barrier for hopping is the highest saddle on the lowest route that was found from the adatom's lowest site to a copy of it, less that site's energy. A structure counts as rearranged, and not as a site, if an atom of the slab has left its place, or if the adatom lies over 2 Å below where it would touch the slab from above (by covalent radii).", "doubts": ["Some of these results are doubtful; see the notes after them."], "energies_eV": {"barrier for hopping, in the easiest direction": {"r²SCAN+rVV10": 1.832, "rev-vdW-DF2": 1.615, "RPBE": 1.602}, "barrier for hopping, in any other direction": {"r²SCAN+rVV10": 3.136, "rev-vdW-DF2": 2.832, "RPBE": 2.886}, "adsorption energy": {"r²SCAN+rVV10": -8.2, "rev-vdW-DF2": -8.197, "RPBE": -7.175}, "adsorption energy in the rearranged structure": {"r²SCAN+rVV10": -8.393}}, "agreement_between_methods": ["The barrier for hopping spans 0.230 eV among these 3 methods, or 14% of their mean size.", "The adsorption energy spans 1.025 eV among these 3 methods, or 13% of their mean size.", "They agree on the sign of each energy that more than one of them gives."], "rates_per_second": {"about": "At 25, 100, 250 and 400 °C, for crossing one copy of that saddle from the site that its barrier counts from, by transition-state theory with no tunnelling or recrossing. Every method takes r²SCAN+rVV10's prefactors, which treat the adatom alone, on a held slab, as a quantum harmonic oscillator. The prefactors haven't been checked against measurements, and an error of 0.1 eV in a barrier changes a rate 49-fold at 25 °C and 5.6-fold at 400 °C.", "hopping, in the easiest direction": {"prefactor": "3.9e12, 3.9e12, 3.9e12, 3.9e12 (from vibrations of 4.0, 4.5 and 4.6 THz at the site, and 4.5 and 4.7 THz across the saddle)", "r²SCAN+rVV10": "4.2e-19, 7.0e-13, 8.7e-6, 7.4e-2", "rev-vdW-DF2": "2.0e-15, 6.0e-10, 1.1e-3, 3.1e0", "RPBE": "3.3e-15, 9.0e-10, 1.4e-3, 3.9e0", "fastest_over_slowest": "7.7e3, 1.3e3, 1.6e2, 53"}, "hopping, in any other direction": {"prefactor": "4.1e12, 4.1e12, 4.1e12, 4.1e12 (from vibrations of 4.0, 4.5 and 4.6 THz at the site, and 3.9 and 5.1 THz across the saddle)", "r²SCAN+rVV10": "4.1e-41, 1.8e-30, 2.5e-18, 1.4e-11", "rev-vdW-DF2": "5.6e-36, 2.3e-26, 2.1e-15, 2.6e-9", "RPBE": "6.8e-37, 4.3e-27, 6.5e-16, 1.0e-9", "fastest_over_slowest": "1.4e5, 1.3e4, 8.5e2, 1.9e2"}}, "routes_in_r²SCAN+rVV10": {"barrier for hopping, in the easiest direction": "On the corrected potential the route has 4 moves, of 1.5, 2.3, 1.5 and 2.3 Å, and advances by (5.1, 0.0) Å.", "barrier for hopping, in any other direction": "On the corrected potential the route has 6 moves, of 1.5, 4.3, 1.5, 2.3, 4.3 and 2.3 Å, and advances by (5.1, 11.1) Å."}, "sites_and_saddles_in_r²SCAN+rVV10": {"lowest site": {"nearest_neighbours_A": "2 Si at 2.30, 1 Si at 2.33, 1 Ni at 2.51, 1 Si at 2.59, 1 Ni at 2.60, 1 Ni at 2.69", "height_over_the_clean_slab's_outermost_atom_A": 0.48, "most_displaced_atom_of_the_slab": "Ni, by 0.50 Å", "adatom's_Bader_charge_e": -1.6, "adatom's_Hirshfeld_moment_muB": 0.0, "change_in_the_work_function_eV": 0.12, "atoms_around_the_adatom_A": "Ir 0.00 0.00 0.00; Si -0.17 1.15 -1.99; Si -2.27 0.28 -0.31; Si 0.31 -2.27 -0.39; Ni 1.13 2.23 -0.23; Si 2.53 0.44 -0.40; Ni 1.30 -0.73 -2.13; Ni -1.27 -1.31 -1.97; Ni -1.32 2.54 -0.50; Ni -1.40 -3.75 -0.52; Si 2.15 -2.88 -1.98; Si 2.11 2.80 -2.14"}, "saddle of the hop in the easiest direction": {"energy_over_the_lowest_site_eV": 1.832, "nearest_neighbours_A": "1 Si at 2.19, 1 Si at 2.20", "height_over_the_clean_slab's_outermost_atom_A": 1.4, "most_displaced_atom_of_the_slab": "Si, by 0.53 Å", "adatom's_Bader_charge_e": -1.43, "adatom's_Hirshfeld_moment_muB": 0.0, "change_in_the_work_function_eV": 0.03, "adatom's_rough_share_of_the_motion_along_the_path": 0.91, "atoms_around_the_adatom_A": "Ir 0.00 0.00 0.00; Si 1.21 1.11 -1.45; Si -1.48 -0.84 -1.41; Ni -0.60 2.50 -1.41; Ni -0.49 0.45 -3.13; Ni 1.89 -2.20 -1.43; Ni -0.64 -2.97 -1.49; Si 0.38 -1.72 -3.04; Ni 2.06 -0.20 -3.12; Si 3.69 -0.82 -1.41; Ni 1.97 3.22 -1.55; Si -2.15 1.99 -3.01"}, "saddle of the hop in another direction": {"energy_over_the_lowest_site_eV": 3.136, "nearest_neighbours_A": "1 Si at 2.14, 1 Ni at 2.31, 1 Ni at 2.56", "height_over_the_clean_slab's_outermost_atom_A": 1.46, "most_displaced_atom_of_the_slab": "Si, by 1.71 Å, with its neighbours 1 Ir at 2.14, 1 Ni at 2.22, 1 Ni at 2.25 Å", "adatom's_Bader_charge_e": -1.05, "adatom's_Hirshfeld_moment_muB": 0.53, "cell's_moment_muB": 0.76, "change_in_the_work_function_eV": 0.0, "adatom's_rough_share_of_the_motion_along_the_path": 0.69, "atoms_around_the_adatom_A": "Ir 0.00 0.00 0.00; Si 0.65 -1.63 -1.21; Ni -1.17 1.20 -1.59; Ni 1.29 1.68 -1.44; Si -1.91 -2.11 -1.31; Ni -0.95 -0.95 -3.11; Si 2.34 0.52 -3.04; Si -0.14 2.42 -3.08; Ni 1.59 -1.65 -3.26; Si -1.99 3.27 -1.46; Si -2.68 0.56 -3.11"}, "other site 1": {"energy_over_the_lowest_site_eV": 1.399, "nearest_neighbours_A": "1 Si at 2.22, 1 Si at 2.23, 1 Ni at 2.43", "height_over_the_clean_slab's_outermost_atom_A": 1.38, "most_displaced_atom_of_the_slab": "Si, by 0.45 Å", "adatom's_Bader_charge_e": -1.38, "adatom's_Hirshfeld_moment_muB": 0.0, "change_in_the_work_function_eV": -0.01, "atoms_around_the_adatom_A": "Ir 0.00 0.00 0.00; Si 1.79 -0.40 -1.26; Si -0.80 1.63 -1.29; Ni 0.00 -1.95 -1.46; Ni 0.14 0.26 -3.03; Si -3.28 -0.42 -1.33; Si -1.53 -1.28 -2.99; Ni -2.50 -2.57 -1.43; Ni -2.38 0.91 -2.97; Ni 2.58 -2.53 -1.50; Si 1.02 2.42 -2.97; Ni 0.01 3.76 -1.52; Ni 2.68 0.90 -2.94"}, "other site 2": {"energy_over_the_lowest_site_eV": 1.4, "nearest_neighbours_A": "2 Si at 2.22, 1 Ni at 2.43", "height_over_the_clean_slab's_outermost_atom_A": 1.38, "most_displaced_atom_of_the_slab": "Ni, by 0.52 Å", "adatom's_Bader_charge_e": -1.38, "adatom's_Hirshfeld_moment_muB": 0.0, "change_in_the_work_function_eV": -0.01, "atoms_around_the_adatom_A": "Ir 0.00 0.00 0.00; Si -0.80 -1.62 -1.29; Si 1.79 0.39 -1.26; Ni 0.01 1.94 -1.46; Ni 0.14 -0.26 -3.03; Si -3.28 0.41 -1.32; Si -1.53 1.28 -2.99; Ni -2.50 2.56 -1.43; Ni 2.58 2.53 -1.50; Ni -2.39 -0.91 -2.97; Si 1.02 -2.42 -2.97; Ni 0.01 -3.76 -1.52; Ni 2.68 -0.90 -2.95"}, "rearranged structure": {"energy_over_the_lowest_site_eV": -0.192, "nearest_neighbours_A": "1 Si at 2.28, 2 Si at 2.31, 1 Si at 2.33, 1 Ni at 2.66, 1 Ni at 2.68, 1 Ni at 2.72", "height_over_the_clean_slab's_outermost_atom_A": 0.48, "most_displaced_atom_of_the_slab": "Ni, by 2.75 Å, with its neighbours 1 Si at 2.16, 1 Si at 2.20, 1 Si at 2.27, 1 Si at 2.34, 1 Ni at 2.46, 1 Ni at 2.49 Å", "adatom's_Bader_charge_e": -1.98, "adatom's_Hirshfeld_moment_muB": 0.0, "change_in_the_work_function_eV": 0.16, "atoms_around_the_adatom_A": "Ir 0.00 0.00 0.00; Si 1.61 1.58 0.28; Si 0.42 -2.24 -0.33; Si -2.24 0.36 -0.42; Si -0.22 0.92 -2.12; Ni 1.33 -0.76 -2.17; Ni -1.23 -1.31 -2.00; Ni -0.91 2.48 -0.62; Ni 1.50 3.74 -0.12; Si 2.12 2.73 -2.14; Ni -1.31 -3.83 -0.49; Si 2.16 -2.88 -2.03"}}, "clean_surface": {"work_function_eV": {"r²SCAN+rVV10": 4.83, "rev-vdW-DF2": 4.97, "RPBE": 4.65}, "top_layer's_d_band_centre_from_the_Fermi_level_eV": {"r²SCAN+rVV10": {"Ni": -1.93}}}, "free_atom": {"moment_muB": {"r²SCAN+rVV10": 3.0, "rev-vdW-DF2": 3.0, "RPBE": 3.0}}, "notes_on_the_results": {"doubts": ["In r²SCAN+rVV10 another search's lowest site relaxed into a rearranged structure, 0.07 eV under its own. So its barriers are those of a metastable adatom.", "The search met a structure in which the atom has gone beneath the surface, or displaced or reacted with its atoms, and which is 0.19 eV lower in r²SCAN+rVV10. So any barriers are those of a metastable adatom, and the barrier to that structure, which wasn't calculated, may be lower.", "At the saddle of the hop in the easiest direction an atom far from the adatom has moved by 0.5 Å, so its energy probably depends on the cell's size.", "At the saddle of the hop in another direction an atom far from the adatom has moved by 0.5 Å, so its energy probably depends on the cell's size.", "At the other site 1 an atom far from the adatom has moved by 0.4 Å, so its energy probably depends on the cell's size.", "At the other site 2 an atom far from the adatom has moved by 0.4 Å, so its energy probably depends on the cell's size."]}, "run_times": ["r²SCAN+rVV10 relaxation of a clean slab (80 atoms): 416 s on 16 vCPUs (AMD EPYC).", "search for sites and paths on the learned potential PET-OMat-S v1.0.0 (81 atoms): 728 s on 8 vCPUs (Intel Xeon).", "r²SCAN+rVV10 single points that steer the search in the DFT code, 21 runs (81 atoms): 146 to 688 s each on 16 vCPUs (AMD EPYC, AMD EPYC 9755, Intel Xeon).", "search for sites and paths on the learned potential PET-MAD-S v1.6.0, corrected to the DFT points so far, 5 runs (81 atoms): 601 to 2,959 s each on 8 vCPUs (AMD EPYC, Intel Xeon).", "search for sites and paths on the learned potential PET-MAD-S v1.6.0, corrected to the DFT points so far (81 atoms): 578 s on 16 vCPUs (Intel Xeon).", "r²SCAN+rVV10 points that settle a minimum, and its search for lower states, in the DFT code, 5 runs (81 atoms): 601 to 2,841 s each on 16 vCPUs (AMD EPYC, AMD EPYC 9755, Intel Xeon).", "r²SCAN+rVV10 points that settle a saddle, and its search for lower states, in the DFT code, 3 runs (81 atoms): 1,611 to 2,447 s each on 16 vCPUs (AMD EPYC 9755, Intel Xeon).", "r²SCAN+rVV10 single point of a clean slab, with the search for lower states, in the DFT code (80 atoms): 942 s on 16 vCPUs (Intel Xeon).", "r²SCAN+rVV10 states of a free atom in the DFT code (1 atoms): 242 s on 8 vCPUs (AMD EPYC).", "r²SCAN+rVV10 single points for the adatom's vibrations in the DFT code, 3 runs (81 atoms): 246 to 1,580 s each on 16 vCPUs (AMD EPYC, Intel Xeon).", "rev-vdW-DF2 relaxation of a clean slab, 2 runs (80 atoms): 69 to 359 s each on 16 vCPUs (AMD EPYC).", "rev-vdW-DF2 single point of a clean slab, with the search for lower states, in the DFT code (80 atoms): 268 s on 16 vCPUs (AMD EPYC).", "rev-vdW-DF2 states of a free atom in the DFT code (1 atoms): 164 s on 8 vCPUs (AMD EPYC).", "rev-vdW-DF2 points that settle a saddle, and its search for lower states, in the DFT code, 2 runs (81 atoms): 887 to 1,410 s each on 16 vCPUs (Intel Xeon).", "rev-vdW-DF2 points that settle a minimum, and its search for lower states, in the DFT code, 2 runs (81 atoms): 322 to 603 s each on 16 vCPUs (AMD EPYC, AMD EPYC 9755).", "RPBE relaxation of a clean slab, 2 runs (80 atoms): 72 to 284 s each on 16 vCPUs (AMD EPYC).", "RPBE single point of a clean slab, with the search for lower states, in the DFT code (80 atoms): 242 s on 16 vCPUs (AMD EPYC).", "RPBE states of a free atom in the DFT code (1 atoms): 49 s on 8 vCPUs (AMD EPYC).", "RPBE points that settle a saddle, and its search for lower states, in the DFT code, 2 runs (81 atoms): 413 to 961 s each on 16 vCPUs (AMD EPYC, Intel Xeon).", "RPBE points that settle a minimum, and its search for lower states, in the DFT code, 2 runs (81 atoms): 368 to 545 s each on 16 vCPUs (AMD EPYC 9755, Intel Xeon).", "r²SCAN+rVV10 points that settle a minimum, and its search for lower states, in the DFT code (81 atoms): 69 s on one H100.", "rev-vdW-DF2 points that settle a minimum, and its search for lower states, in the DFT code (81 atoms): 41 s on one H100.", "RPBE points that settle a minimum, and its search for lower states, in the DFT code (81 atoms): 44 s on one H100."]}